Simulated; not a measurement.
{"material": "V(110) on Sr-ended SrHfO₃(010) (orthorhombic perovskite structure)", "family": "metal films on oxides and halides", "design": {"metal": "V(110)", "substrate": "SrHfO3(010):Sr"}, "interface": "V(110) on Sr-ended SrHfO₃(010) (orthorhombic perovskite structure)", "metal_structure": "bcc", "model": "A clean film on a clean face, at 0 K. It is strained to a common cell with at least six of its atoms to a layer, and never to a smaller one or a multiple of that, even where the two lattices match, so it usually meets the face at many different sites. The work of adhesion is the work to part them, or twice the metal's surface energy if that is less. The contact angle follows from it by the Young–Dupré equation.", "method": "r²SCAN+rVV10 with PAW at 450 eV, in the DFT code. The learned potential PET-MAD searched for the face's reconstruction and the film's placing, and DFT relaxed the lowest that it found, with the ceramic's lower half held and the film's outer layers rigid. There is no dipole correction. Each material's crystal and surface energy, and an insulator's band edges, were calculated once beforehand, and aren't among this design's timed runs.", "check_against_measurements": {"summary": "The work of adhesion was compared with published wetting, mostly read at second hand (Harding 1970, Ogino 1973, Li 1992, Gladkikh 2015, and others). Nearly all is of liquid drops, whose works were divided by 0.78, the median ratio of the liquids' measured tensions to the calculated surface energies. On 46 pairs, changes were 0.73 J/m² off, against 0.84 for predicting none, but changes of substrate alone were no better than predicting none, and Fe, Co and Ni on silica came out about 1 J/m² too low. So the least change is supported only for a change of metal. A single contact angle, fitted to all pairs, does better, at 0.60. Pairs that reacted in the laboratory were left out, though some are allowed here, such as Ti on MgO. The angle was not scored, and the height and the barrier are unchecked. Three pairs that were found later, on Y₂O₃ and BaTiO₃, were missed by 0.4 to 0.6 J/m², and leave those figures nearly as they are. Only 16 of the listed crystals were compared, so the rest are unchecked, as are films of Sb, Bi and compounds.", "properties": {"work of adhesion": {"bar": "missed, with an error in a change of 0.73 J/m² where at most 0.45 was allowed, and 73% of signs right where 80% were needed", "least_change_taken_as_resolved": "0.8 J/m²"}}, "failed": {"a work of adhesion's change between two substrates": "an error in a change of 0.68 J/m², against a bar of 0.45 and 0.60 for predicting no change"}}, "warnings": ["This face's ending names its highest atoms, or an ionic crystal's highest cation, which needn't make up its whole outer plane."], "work_of_adhesion_J_per_m2": 1.5, "work_to_part_J_per_m2": 1.5, "work_to_part_before_sides_relax_J_per_m2": 2.6, "work_to_part_by_PET_MAD_J_per_m2": 1.17, "given_back_as_sides_relax_J_per_m2": {"film": 0.85, "ceramic": 0.25}, "contact_angle_degrees": 119, "metal_surface_energy_J_per_m2": 2.92, "ceramic_surface_energy_mean_of_both_faces_J_per_m2": 1.52, "first_layer_above_highest_ceramic_atom_angstrom": 2.39, "first_layer_to_nearest_ceramic_atom": {"V–Sr": {"least_angstrom": 3.03, "mean_angstrom": 3.23, "film_atoms": 16, "film_atoms_near_the_least": 14, "near_means_within_angstrom": 0.35}, "V–O": {"least_angstrom": 1.96, "mean_angstrom": 2.94, "film_atoms": 16, "film_atoms_near_the_least": 6, "near_means_within_angstrom": 0.35}, "V–Hf": {"least_angstrom": 4.04, "mean_angstrom": 4.75, "film_atoms": 16, "film_atoms_near_the_least": 6, "near_means_within_angstrom": 0.35}}, "in_the_top_angstrom_of_a_cell_of_the_bare_face": "2 O and 2 Sr", "area_angstrom2": 99.8, "film_principal_strains": [0.0254, -0.0287], "angle_as_laid_between_film_shortest_in_plane_bond_and_face_shortest_repeat_degrees": 33.8, "k_mesh": [5, 2, 1], "electron_barrier_with_HSE06_edges_eV": 1.29, "ceramic_HSE06_gap_on_its_mesh_eV": 5.88, "barrier_range_over_the_middle_atoms_eV": 0.74, "barrier_definition": "The bulk's HSE06 conduction edge, lined up on the electrostatic potential at the slab's middle atoms, less the slab's r²SCAN+rVV10 Fermi level. The range is the span of those atoms' line-ups. That span is between single sites of a thin, relaxed slab, and isn't the mean's error. In 173 test designs the innermost atoms alone moved the mean by at most about 0.25 eV.", "bulk_HSE06_and_r2SCAN_edges_seconds_on_16_CPUs": 79, "crystals": ["SrHfO₃ is indexed in Pnma, with a = 5.781 Å, b = 8.139 Å, c = 5.754 Å, as DFT relaxed it. It started from the Materials Project's entry mp-3378, which PET-MAD relaxed first."], "structure_relaxed_by_PET_MAD": {"cell_angstrom": [[0.0, 5.781, 0.0], [-17.261, 0.0, 0.0], [0.0, 0.0, 26.205]], "elements": ["Sr", "Sr", "Sr", "Sr", "Sr", "Sr", "O", "O", "O", "O", "O", "O", "O", "O", "O", "O", "O", "O", "Hf", "Hf", "Hf", "Hf", "Hf", "Hf", "O", "O", "O", "O", "O", "O", "Sr", "Sr", "Sr", "Sr", "Sr", "Sr", "O", "O", "O", "O", "O", "O", "O", "O", "O", "O", "O", "O", "Hf", "Hf", "Hf", "Hf", "Hf", "Hf", "O", "O", "O", "O", "O", "O", "V", "V", "V", "V", "V", "V", "V", "V", "V", "V", "V", "V", "V", "V", "V", "V", "V", "V", "V", "V", "V", "V", "V", "V", "V", "V", "V", "V", "V", "V", "V", "V", "V", "V", "V", "V", "V", "V", "V", "V", "V", "V", "V", "V", "V", "V", "V", "V", "V", "V", "V", "V", "V", "V", "V", "V", "V", "V", "V", "V", "V", "V", "V", "V"], "positions_angstrom": [[-11.644, -0.012, 11.658], [-5.832, -0.003, 11.612], [0.053, 0.155, 11.572], [-8.687, 3.051, 11.572], [-2.796, 2.888, 11.611], [-14.25, 2.88, 11.658], [-6.197, 2.635, 11.876], [-0.169, 3.197, 11.857], [-11.431, 2.664, 11.885], [-8.459, 6.087, 11.858], [-2.436, 5.525, 11.878], [-14.455, 5.56, 11.885], [-9.848, 1.676, 9.814], [-4.228, 1.47, 10.087], [-15.661, 1.639, 10.016], [-10.233, 4.531, 10.015], [-4.403, 4.359, 10.085], [-16.042, 4.561, 9.815], [-8.652, 0.049, 9.773], [-2.882, -0.064, 9.805], [-14.438, -0.021, 9.78], [-11.455, 2.868, 9.78], [-5.752, 2.825, 9.804], [-17.241, 2.936, 9.772], [-7.039, 1.284, 9.43], [-1.329, 1.338, 9.679], [-12.815, 1.304, 9.676], [-7.301, 4.231, 9.68], [-1.591, 4.178, 9.433], [-13.075, 4.197, 9.681], [-8.598, 2.738, 7.725], [-2.844, 2.738, 7.725], [-14.352, 2.738, 7.725], [-5.786, 5.629, 7.725], [-0.032, 5.629, 7.725], [-11.54, 5.629, 7.725], [-9.036, 0.087, 7.725], [-3.282, 0.087, 7.725], [-14.79, 0.087, 7.725], [-11.102, 2.977, 7.725], [-5.348, 2.977, 7.725], [-16.856, 2.977, 7.725], [-7.269, 4.258, 6.043], [-1.515, 4.258, 6.043], [-13.023, 4.258, 6.043], [-7.115, 1.368, 6.042], [-1.362, 1.368, 6.042], [-12.869, 1.368, 6.042], [-11.451, 2.867, 5.801], [-5.697, 2.867, 5.801], [-17.205, 2.867, 5.801], [-8.687, 5.758, 5.801], [-2.933, 5.758, 5.801], [-14.44, 5.758, 5.801], [-10.18, 4.439, 5.5], [-4.426, 4.439, 5.5], [-15.933, 4.439, 5.5], [-9.958, 1.549, 5.503], [-4.205, 1.549, 5.503], [-15.712, 1.549, 5.503], [-8.588, 6.347, 13.757], [-6.508, 5.233, 14.549], [-12.915, 6.832, 14.601], [-10.746, 5.262, 14.543], [-8.642, 3.726, 14.528], [-6.307, 8.326, 13.783], [-17.254, 6.615, 14.529], [-14.812, 5.458, 13.79], [-12.977, 3.941, 14.603], [-11.079, 8.346, 13.793], [-21.609, 6.815, 14.537], [-19.592, 5.436, 13.786], [-17.304, 3.451, 13.758], [-15.148, 8.145, 14.542], [-21.55, 3.925, 14.535], [-19.391, 8.128, 14.549], [-8.633, 8.06, 16.337], [-6.486, 6.729, 16.404], [-12.979, 8.2, 16.528], [-10.775, 6.737, 16.42], [-8.631, 5.233, 16.434], [-6.516, 3.792, 16.443], [-17.269, 8.123, 16.433], [-15.15, 6.692, 16.444], [-12.921, 5.309, 16.528], [-10.749, 3.802, 16.443], [-21.561, 8.191, 16.491], [-19.385, 6.683, 16.441], [-17.274, 5.17, 16.34], [-15.126, 3.846, 16.415], [-21.602, 5.301, 16.492], [-19.416, 3.839, 16.405], [-8.637, 6.698, 18.601], [-6.479, 5.253, 18.601], [-12.952, 6.698, 18.601], [-10.794, 5.253, 18.601], [-8.637, 3.808, 18.601], [-6.479, 8.144, 18.601], [-17.267, 6.698, 18.601], [-15.11, 5.253, 18.601], [-12.952, 3.808, 18.601], [-10.794, 8.144, 18.601], [-21.583, 6.698, 18.601], [-19.425, 5.253, 18.601], [-17.267, 3.808, 18.601], [-15.11, 8.144, 18.601], [-21.583, 3.808, 18.601], [-19.425, 8.144, 18.601], [-8.637, 8.144, 20.705], [-6.479, 6.698, 20.705], [-12.952, 8.144, 20.705], [-10.795, 6.698, 20.705], [-8.637, 5.253, 20.705], [-6.479, 3.808, 20.705], [-17.268, 8.144, 20.705], [-15.11, 6.698, 20.705], [-12.952, 5.253, 20.705], [-10.795, 3.808, 20.705], [-21.583, 8.144, 20.705], [-19.425, 6.698, 20.705], [-17.268, 5.253, 20.705], [-15.11, 3.808, 20.705], [-21.583, 5.253, 20.705], [-19.425, 3.808, 20.705]]}, "structure_relaxed_by_DFT": {"cell_angstrom": [[0.0, 5.781, 0.0], [-17.261, 0.0, 0.0], [0.0, 0.0, 26.205]], "elements": ["Sr", "Sr", "Sr", "Sr", "Sr", "Sr", "O", "O", "O", "O", "O", "O", "O", "O", "O", "O", "O", "O", "Hf", "Hf", "Hf", "Hf", "Hf", "Hf", "O", "O", "O", "O", "O", "O", "Sr", "Sr", "Sr", "Sr", "Sr", "Sr", "O", "O", "O", "O", "O", "O", "O", "O", "O", "O", "O", "O", "Hf", "Hf", "Hf", "Hf", "Hf", "Hf", "O", "O", "O", "O", "O", "O", "V", "V", "V", "V", "V", "V", "V", "V", "V", "V", "V", "V", "V", "V", "V", "V", "V", "V", "V", "V", "V", "V", "V", "V", "V", "V", "V", "V", "V", "V", "V", "V", "V", "V", "V", "V", "V", "V", "V", "V", "V", "V", "V", "V", "V", "V", "V", "V", "V", "V", "V", "V", "V", "V", "V", "V", "V", "V", "V", "V", "V", "V", "V", "V"], "positions_angstrom": [[-11.62, 0.015, 11.665], [-5.854, 0.01, 11.607], [0.053, 0.129, 11.561], [-8.684, 3.02, 11.561], [-2.778, 2.9, 11.608], [-14.273, 2.905, 11.664], [-6.198, 2.63, 11.861], [-0.178, 3.238, 11.841], [-11.473, 2.678, 11.871], [-8.455, 6.128, 11.841], [-2.434, 5.521, 11.862], [-14.418, 5.569, 11.87], [-9.86, 1.671, 9.809], [-4.218, 1.484, 10.08], [-15.66, 1.641, 10.014], [-10.233, 4.532, 10.014], [-4.414, 4.374, 10.08], [-16.031, 4.56, 9.81], [-8.655, 0.049, 9.779], [-2.879, -0.061, 9.82], [-14.427, -0.017, 9.786], [-11.465, 2.874, 9.786], [-5.752, 2.83, 9.82], [-17.238, 2.939, 9.779], [-7.043, 1.291, 9.423], [-1.321, 1.337, 9.666], [-12.808, 1.298, 9.64], [-7.31, 4.228, 9.666], [-1.588, 4.182, 9.423], [-13.084, 4.188, 9.64], [-8.598, 2.738, 7.725], [-2.844, 2.738, 7.725], [-14.352, 2.738, 7.725], [-5.786, 5.629, 7.725], [-0.032, 5.629, 7.725], [-11.54, 5.629, 7.725], [-9.036, 0.087, 7.725], [-3.282, 0.087, 7.725], [-14.79, 0.087, 7.725], [-11.102, 2.977, 7.725], [-5.348, 2.977, 7.725], [-16.856, 2.977, 7.725], [-7.269, 4.258, 6.043], [-1.515, 4.258, 6.043], [-13.023, 4.258, 6.043], [-7.115, 1.368, 6.042], [-1.362, 1.368, 6.042], [-12.869, 1.368, 6.042], [-11.451, 2.867, 5.801], [-5.697, 2.867, 5.801], [-17.205, 2.867, 5.801], [-8.687, 5.758, 5.801], [-2.933, 5.758, 5.801], [-14.44, 5.758, 5.801], [-10.18, 4.439, 5.5], [-4.426, 4.439, 5.5], [-15.933, 4.439, 5.5], [-9.958, 1.549, 5.503], [-4.205, 1.549, 5.503], [-15.712, 1.549, 5.503], [-8.573, 6.35, 13.78], [-6.491, 5.241, 14.531], [-12.878, 6.87, 14.579], [-10.741, 5.263, 14.53], [-8.64, 3.714, 14.508], [-6.309, 8.334, 13.814], [-17.26, 6.605, 14.509], [-14.812, 5.511, 13.814], [-13.02, 3.975, 14.577], [-11.078, 8.4, 13.815], [-21.637, 6.837, 14.504], [-19.587, 5.444, 13.814], [-17.324, 3.458, 13.781], [-15.156, 8.153, 14.53], [-21.522, 3.947, 14.504], [-19.407, 8.132, 14.531], [-8.625, 8.075, 16.343], [-6.476, 6.704, 16.376], [-12.977, 8.207, 16.497], [-10.785, 6.718, 16.387], [-8.627, 5.211, 16.376], [-6.496, 3.792, 16.396], [-17.274, 8.102, 16.376], [-15.14, 6.69, 16.398], [-12.925, 5.315, 16.487], [-10.759, 3.797, 16.397], [-21.566, 8.189, 16.454], [-19.404, 6.682, 16.396], [-17.275, 5.184, 16.343], [-15.115, 3.827, 16.386], [-21.595, 5.299, 16.454], [-19.424, 3.813, 16.376], [-8.635, 6.681, 18.495], [-6.477, 5.236, 18.495], [-12.95, 6.681, 18.495], [-10.793, 5.236, 18.495], [-8.635, 3.79, 18.495], [-6.477, 8.126, 18.495], [-17.266, 6.681, 18.495], [-15.108, 5.236, 18.495], [-12.95, 3.79, 18.495], [-10.793, 8.126, 18.495], [-21.581, 6.681, 18.495], [-19.423, 5.236, 18.495], [-17.266, 3.79, 18.495], [-15.108, 8.126, 18.495], [-21.581, 3.79, 18.495], [-19.423, 8.126, 18.495], [-8.635, 8.126, 20.599], [-6.478, 6.681, 20.599], [-12.95, 8.126, 20.599], [-10.793, 6.681, 20.599], [-8.635, 5.236, 20.599], [-6.478, 3.79, 20.599], [-17.266, 8.126, 20.599], [-15.108, 6.681, 20.599], [-12.95, 5.236, 20.599], [-10.793, 3.79, 20.599], [-21.581, 8.126, 20.599], [-19.423, 6.681, 20.599], [-17.266, 5.236, 20.599], [-15.108, 3.79, 20.599], [-21.581, 5.236, 20.599], [-19.423, 3.79, 20.599]]}, "run_times": ["search of a film's placings with PET-MAD (124 atoms): 173 s on 16 vCPUs (AMD EPYC).", "r²SCAN+rVV10 relaxation of a slab, 5 runs (60 to 124 atoms): 61 to 1,409 s each on 16 vCPUs (AMD EPYC, Intel Xeon).", "r²SCAN+rVV10 levels of a slab (124 atoms): 108 s on 16 vCPUs (AMD EPYC)."]}